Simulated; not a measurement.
{"formula": "SmAuPb", "space_group": "P6_3/mmc", "property": "band gap", "method": {"name": "HSE06, without phonons or spin–orbit coupling", "program": "our DFT code", "known_error": "In our tests HSE06 closed several narrow gaps, of up to 0.3 eV, and an optical one of 0.75 eV. A zero can also be false where the real crystal has a lower symmetry."}, "notes": ["The remaining notes are on the crystal's structure and ground state.", "A real form can lie above another if it is made at high pressure or temperature. DFT can also misrank two forms, as r²SCAN puts rutile above anatase, and hcp Co above bcc.", "Sm is calculated as trivalent, with its 4f electrons held in the core, so their moment and levels are left out. Its PAW file is pslibrary's, regenerated with an added f projector that was set by agreement with VASP.", "The ground state's values with spin–orbit coupling are our DFT code's without it, plus the changes that VASP finds in r²SCAN, since our DFT code can't add it with our PAW files that hold 4f electrons in the core."], "structure": {"cell": {"a": 4.795, "c": 7.696}, "sites": [["Sm", "2a", 0, 0, 0], ["Au", "2c", "1/3", "2/3", 0.25], ["Pb", "2d", "1/3", "2/3", 0.75]], "relaxed_in": "r²SCAN", "starting_structure": "a calculated one from the Materials Project"}, "values": {"band_gap_eV": 0.0}, "ground_state": {"method": "r²SCAN", "program": "our DFT code", "energy_above_hull_meV_per_atom": 180, "band_gap_eV": 0.0, "band_gap_with_spin_orbit_eV": 0.0, "magnetic_order_without_4f_moments": "none"}, "notes_on_the_results": {"notes": ["The remaining notes are on the crystal's structure and ground state.", "The crystal lies 180 meV per atom above another structure of this formula, one built by analogy with a form of GdAuPb, in space group F-43m."]}, "run_times": {"this_property": ["Our DFT code, HSE06 single point with band energies (6 atoms, 144 k-points, bands at 4 k-points): 74 s on 16 vCPUs (AMD EPYC)."]}}